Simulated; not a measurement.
{"formula": "YPd2O4", "space_group": "I4_1/a", "property": "band gap", "method": {"name": "HSE06, without phonons or spin–orbit coupling", "program": "dft", "known_error": "In our tests HSE06 closed several narrow gaps, of up to 0.3 eV, and an optical one of 0.75 eV. A zero can also be false where the real crystal has a lower symmetry."}, "notes": ["The calculation keeps the crystal's symmetry, so it could miss a gap that needs orbitals or charges to order, or atoms to pair."], "values": {"band_gap_eV": 0.0}, "structure": {"origin_choice": 2, "cell": {"a": 5.745, "c": 10.009}, "sites": [["Y", "4a", 0, 0.25, 0.125], ["Pd", "8d", 0, 0, 0.5], ["O", "16f", 0.1558, 0.0596, 0.3229]], "relaxed_in": "r²SCAN", "starting_structure": "a calculated one from the Materials Project"}, "ground_state": {"method": "r²SCAN", "program": "dft", "energy_above_hull_meV_per_atom": 0, "band_gap_eV": 0.0, "magnetic_order": "none"}, "run_times": {"this_property": ["HSE06 single point with band energies (14 atoms, 5×5×5 k-mesh, bands at 5 k-points): 62 s on 16 vCPUs (AMD EPYC).", "HSE06 single point (14 atoms, 5×5×5 k-mesh): 25 s on 16 vCPUs (AMD EPYC).", "Together these used 23 vCPU-minutes."]}}